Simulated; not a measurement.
{"material": "amorphous Sb₂₄Te₇₆", "family": "infrared chalcogenide glasses", "design": {"base": "Te", "second": "Sb", "second_percent": 24, "third": null, "third_percent": 0, "fourth": null, "fourth_percent": 0}, "nominal_atomic_percent": {"Sb": 24.0, "Te": 76.0}, "method": "One cell of this glass. A learned potential (a NEP) made a melt of about 100 atoms at 1400 K. The DFT code then cooled it on r²SCAN+rVV10's own forces, from 1200 to 300 K at 14 K/ps under 0.3 GPa, at Γ, with large-core PAW datasets, a cutoff of 300 eV, a smearing of 0.15 eV, steps of 12 fs and a loose convergence of the electrons. It then relaxed the atoms and the volume at 0 K, with its usual datasets. One cell's values scatter about the glass's. The load was chosen to bring six trial glasses near their measured densities when a learned potential cooled them. So fast a quench leaves more disorder than a real glass has, and the composition may really crystallise or unmix. The DFT code calculated the cells in r²SCAN+rVV10 at Γ, without spin. A cell counts as relaxed if no force is over 0.15 eV/Å. A learned potential proposes how the ions follow a strain or a field, and directions in which it slides are pinned. That can leave one cell's modulus a fifth too high. The moduli are Voigt's averages, an upper bound. Neighbours are counted within 0.4 Å of the sum of their covalent radii but not across four-membered rings, and their means are over the atoms. The mean bond length averages each kind of bond's median. The formation energy is from the elements' crystals, in the same build and at the same cutoff but on their own k-meshes, with no correction. The electrons' responses are plain r²SCAN's. ε∞ and the Born charges are by perturbation theory, on a shifted 2×2×2 mesh. The spectrum is the DFT code's, of independent electrons on a 2×2×2 mesh, with the empty bands raised by HSE06's shift. Tauc's line is fitted where α is 100,000 to 400,000 per cm. The index is at 1550 nm, from that spectrum alone. The index leaves out the defects' absorption, below the Tauc gap or under 0.25 eV in r²SCAN. From that cut up to the foot of the range of Tauc's fit, or to 0.2 eV above the cut if that is higher, ε₂ is capped by a curve of Tauc's form, (1 − cut/E)², which is scaled to meet the spectrum there, so that ε₂ falls to zero with no step. That shape is a choice. The cut, and the share of ε₂ that the cap keeps, are the whole glass's. A nearly gapless cell's index can be a fifth from the others'. In plain r²SCAN this cell's gap is 0.78 eV at Γ, but 0.50 eV on the spectrum's mesh, so a gap at Γ overstates its band gap.", "check_against_measurements": "None of these values has been checked against measurements.", "atoms_in_the_cell": {"Sb": 24, "Te": 76}, "density_g_per_cm3": 5.685, "youngs_modulus_gpa": null, "mean_coordination": 2.34, "mean_bond_length_angstrom": 2.836, "formation_energy_ev_per_atom": 0.06, "static_dielectric_constant": 34.735, "refractive_index": 4.46, "tauc_gap_ev": 0.777, "bulk_modulus_gpa": null, "shear_modulus_gpa": null, "electronic_dielectric_constant": 17.507, "hse06_gap_between_levels_at_gamma_ev": 1.075, "failures": [], "structure_relaxed_by_dft": {"cubic_cell_side_angstrom": 15.447, "positions_angstrom": {"Sb": [[2.039, 5.221, 3.275], [9.004, 10.441, 1.066], [1.02, 3.335, 12.882], [8.845, 4.196, 8.854], [8.183, 12.853, 4.136], [11.878, 3.516, 2.125], [0.428, 12.419, 4.652], [11.876, 1.429, 5.544], [10.842, 12.629, 7.268], [12.627, 1.666, 12.133], [1.776, 14.882, 10.724], [13.411, 5.695, 10.05], [7.051, 14.893, 12.799], [5.491, 14.876, 7.75], [5.422, 6.053, 9.41], [14.201, 10.458, 10.305], [3.947, 1.889, 0.472], [9.657, 0.402, 1.998], [8.662, 2.606, 11.272], [14.029, 15.42, 15.414], [7.433, 12.02, 12.789], [4.145, 14.914, 3.507], [5.584, 8.64, 2.373], [12.174, 8.053, 1.362]], "Te": [[10.784, 12.42, 10.077], [15.18, 3.494, 3.683], [14.044, 0.128, 8.367], [7.159, 8.41, 15.429], [14.498, 2.797, 14.909], [11.546, 3.584, 8.271], [13.76, 11.028, 2.333], [0.743, 9.171, 8.808], [4.051, 2.318, 3.297], [5.917, 3.213, 11.108], [12.25, 0.059, 3.036], [1.112, 14.638, 1.124], [5.127, 11.101, 14.193], [1.382, 12.457, 12.173], [11.921, 11.264, 13.743], [9.236, 7.179, 6.746], [14.145, 12.03, 15.186], [8.246, 0.003, 10.264], [2.658, 1.02, 12.925], [4.441, 14.091, 10.309], [9.86, 14.851, 13.299], [0.032, 6.53, 11.993], [6.428, 4.848, 4.747], [14.716, 9.049, 12.843], [5.254, 14.797, 0.788], [13.594, 13.055, 7.14], [6.322, 2.118, 7.815], [6.751, 15.226, 4.628], [3.886, 6.657, 14.886], [11.249, 11.845, 3.319], [9.821, 15.223, 6.628], [11.938, 8.352, 13.401], [10.445, 2.27, 0.052], [6.034, 7.666, 11.672], [9.992, 3.138, 4.279], [5.467, 5.72, 2.262], [12.515, 5.46, 12.875], [3.388, 13.264, 14.158], [9.147, 6.536, 10.491], [6.713, 11.901, 1.924], [4.701, 11.945, 6.473], [12.124, 5.556, 6.243], [2.581, 11.601, 2.942], [6.625, 7.389, 5.886], [3.017, 0.264, 6.604], [13.059, 7.946, 4.22], [3.337, 9.927, 5.06], [10.304, 13.653, 0.279], [6.809, 11.568, 10.097], [12.572, 8.5, 9.16], [2.833, 5.479, 10.454], [3.017, 8.841, 1.021], [0.349, 15.102, 3.779], [14.669, 2.718, 10.447], [10.34, 9.398, 5.037], [7.314, 11.088, 6.163], [1.706, 13.345, 7.148], [6.604, 2.658, 15.343], [9.204, 10.147, 9.859], [4.193, 3.96, 6.837], [1.995, 4.676, 15.436], [2.665, 6.339, 5.759], [11.638, 0.22, 9.815], [4.687, 8.498, 8.022], [14.751, 5.873, 7.119], [3.144, 10.127, 9.865], [0.294, 7.566, 3.031], [14.1, 14.784, 12.686], [6.217, 4.683, 13.511], [0.114, 3.294, 6.376], [2.565, 3.042, 9.061], [9.677, 5.772, 13.139], [10.559, 5.732, 0.995], [8.833, 8.323, 2.902], [14.612, 6.837, 0.587], [3.34, 8.294, 12.14]]}}, "notes_on_the_results": {"why_null": "Values of youngs_modulus_gpa, bulk_modulus_gpa and shear_modulus_gpa that aren't known to be sound are left out."}, "run_times": ["melt and quench on a learned NEP in LAMMPS, and an anneal on PET-MAD-S 1.6, of which only 4 hot melts are used here, 6 runs (100 atoms): 1,044 to 1,622 s each on 4 vCPUs (AMD EPYC).", "r²SCAN+rVV10 dynamics in the DFT code, for one of a quench's four stages, 16 runs (100 atoms): 2,402 to 10,205 s each on 16 vCPUs (AMD EPYC, Intel Xeon).", "r²SCAN+rVV10 relaxation, 4 runs (100 atoms): 96 to 451 s each on 8 vCPUs (AMD EPYC, Intel Xeon).", "r²SCAN+rVV10 elastic constants in the DFT code, with the ions' moves proposed by the learned potential PET-MAD-S 1.6, 4 runs (100 atoms): 241 to 553 s each on 16 vCPUs (AMD EPYC, Intel Xeon).", "r²SCAN optical spectrum and HSE06 levels in the DFT code, 4 runs (100 atoms): 190 to 522 s each on 16 vCPUs (Intel Xeon).", "r²SCAN response to a field in the DFT code, 4 runs (100 atoms): 813 to 1,575 s each on 16 vCPUs (Intel Xeon).", "r²SCAN+rVV10 force constants in the DFT code, along moves proposed by the learned potential PET-MAD-S 1.6, 4 runs (100 atoms): 143 to 424 s each on 16 vCPUs (AMD EPYC, Intel Xeon)."]}